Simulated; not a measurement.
{"formula": "Ba4LaCrTi4O15", "space_group": "Cmmm", "property": "refractive index and optical absorption", "method": {"name": "r²SCAN+U by independent particles, moved to HSE06's gap, without excitons, local fields, phonons or spin–orbit coupling", "program": "dft", "known_error": "We have no test on magnets, and in our tests on 54 other crystals with direct gaps over 1.2 eV, it missed the refractive index measured below the gap by 3% on average."}, "notes": ["In a magnet one shift for all transitions is crude, and those within an ion's own shell, which colour many such crystals, are missing. r²SCAN+U misplaces the f levels of La, so the transitions from or to them are unreliable.", "The onsets share the error of HSE06's gap. In our tests on 44 magnetic insulators of 3d metals, HSE06 missed the measured gap, mostly an edge of absorption, by 0.7 eV on average, and was usually too wide.", "The remaining notes are on the crystal's structure and ground state.", "In our tests on oxides, the gap in r²SCAN with a U missed measured ones by 0.5 eV on average, and was about as often too wide as too narrow.", "r²SCAN+U can choose the wrong magnetic order, or give one to a crystal that really has none."], "values": {"refractive_index_at_long_wavelengths": 2.27, "electronic_permittivity": 5.16, "refractive_index_at_589_nm": 2.36, "refractive_index_at_589_nm_by_polarisation": {"along a": 2.37, "along b": 2.38, "along c": 2.34}, "birefringence_at_long_wavelengths": 0.023, "birefringence_at_589_nm": 0.034, "abbe_number": 17, "onset_of_direct_absorption_at_1_per_μm_eV": 3.06, "onset_above_band_gap_eV": 0.12, "onset_of_direct_absorption_at_10_per_μm_eV": 4.02, "direct_absorption_at_589_nm_per_μm": 0, "efficiency_of_an_ideal_solar_cell_0.5_μm_thick_by_direct_absorption_percent": 3.5}, "structure": {"cell": {"a": 5.635, "b": 28.023, "c": 3.975}, "sites": [["Ba", "4i", 0, 0.1996, 0], ["Ba", "4i", 0, 0.4019, 0], ["La", "2a", 0, 0, 0], ["Cr", "2c", 0.5, 0, 0.5], ["Ti", "4j", 0, 0.098, 0.5], ["Ti", "4j", 0, 0.3006, 0.5], ["O", "2b", 0.5, 0, 0], ["O", "4f", 0.25, 0.25, 0.5], ["O", "4i", 0, 0.0958, 0], ["O", "4i", 0, 0.3004, 0], ["O", "8q", 0.2359, 0.0477, 0.5], ["O", "8q", 0.2496, 0.3511, 0.5]], "relaxed_in": "r²SCAN+U (U = 1 eV on Cr and 1.4 eV on Ti)", "starting_structure": "a calculated one from the Alexandria database"}, "ground_state": {"method": "r²SCAN+U", "program": "dft", "energy_above_hull_meV_per_atom": 8, "magnetic_order": "antiferromagnetic"}, "notes_on_the_results": {"notes": ["Every transition is moved up by 1.08 eV, which makes the least direct gap 3.06 eV, as in HSE06. The band gap in HSE06 is 2.93 eV, and without phonons nothing is absorbed between the two.", "The transition across r²SCAN+U's least direct gap is forbidden or nearly so: its Kane energy 2|p|²/m is under 0.01 eV. The first transition at that point whose mean Kane energy is 1 eV or more lies 1.36 eV higher.", "The polarisations' onsets lie close together: their spread, from where one reaches 1 per μm to where all do, is 0.06 eV.", "Up to 10 eV, the mean ε₂, smoothed, has peaks of 0.94 at 3.6 eV, 8.5 at 5.7 eV and 4.7 at 8.4 eV.", "Sunlight (AM1.5G) offers 2.2 mA/cm² above the band gap of 2.93 eV, of which a film 500 nm thick on a mirror, with no reflection at its front, absorbs 1.5 by direct transitions. With only the radiative loss of a perfect absorber with that gap, a film's efficiency would be 3.5%."]}, "run_times": {"this_property": ["HSE06 single point with band energies (50 atoms, 16 k-points, bands at 6 k-points, spin-polarised): 2.7 min on 32 vCPUs (AMD EPYC).", "r²SCAN+U single point with independent-particle optics, 2 runs (50 atoms, 72 k-points, spin-polarised): 99 s (1 k-point for the optics, 183 empty bands) and 89 min (253 empty bands) on 16 vCPUs (AMD EPYC).", "Together these used 26 vCPU-hours."]}}